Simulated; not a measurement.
{"formula": "Tl2CuInF6", "space_group": "Fm-3m", "property": "band gap", "method": {"name": "HSE06, without phonons or spin–orbit coupling, but for the values that name the coupling", "program": "dft", "known_error": "In our tests on ten halides of Tl or Pb, HSE06 without spin–orbit coupling missed the measured gap by 0.3 eV on average, either way."}, "notes": ["The change that spin–orbit coupling makes to the gap is from HSE06 made self-consistent with it.", "In our tests on five halides of Tl or Pb, HSE06's gap with the coupling was 0.4 to 1.0 eV narrower than the measured one."], "structure": {"cell": {"a": 8.567}, "sites": [["Tl", "8c", 0.25, 0.25, 0.25], ["Cu", "4a", 0, 0, 0], ["In", "4b", 0.5, 0.5, 0.5], ["F", "24e", 0.255, 0, 0]], "relaxed_in": "r²SCAN", "starting_structure": "a calculated one from the Open Quantum Materials Database"}, "values": {"band_gap_eV": 2.21, "gap_type": "direct", "valence_top_at": "X", "conduction_bottom_at": "X", "least_direct_gap_eV": 2.21, "band_gap_with_spin_orbit_eV": 2.05, "least_direct_gap_with_spin_orbit_eV": 2.05}, "ground_state": {"method": "r²SCAN", "program": "dft", "energy_above_hull_meV_per_atom": 75, "band_gap_eV": 0.99, "band_gap_with_spin_orbit_eV": 0.86, "magnetic_order": "none"}, "run_times": {"this_property": ["HSE06 single point with band energies, 2 runs (10 atoms): 7 s (3×3×3 k-mesh, bands at 1 k-point) and 30 s (5×5×5 k-mesh, bands at 3 k-points) on 16 vCPUs (Intel Xeon).", "HSE06+SOC single point with band energies (10 atoms, 3×3×3 k-mesh, bands at 1 k-point): 17 s on 16 vCPUs (AMD EPYC).", "Together these used 14 vCPU-minutes."]}}